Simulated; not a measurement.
{"reaction": "[V(H₂O)₆]³⁺ + e⁻ ⇌ [V(H₂O)₆]²⁺", "what": "Reduction of V(III) with only water's ligands, at a net charge of +3, to V(II), with no proton", "about": "An equilibrium in water at 25 °C and infinite dilution, of the sort that decides what wet etches, cleans and polishes dissolve and keep in solution. A complex here has one central atom, and is given in its lowest form found, with whatever number of bound waters that has. Ions and ligands are crossed to fill series, so many of these species would really precipitate, polymerise or react further, or form too slowly to be seen, and none of that is considered.", "series": ["Reduction of M(III) with only water's ligands, at a net charge of +3, to M(II), with no proton", "Reduction of V(III) with only water's ligands, at a net charge of q, to V(II), with no proton"], "method": {"solvent": "There are two models of the water, both inside a continuum. The fuller one gives each solute 12 explicit outer waters, beyond any that are bound to its centre. The other has no outer waters. The continuum has no hydrogen bonds, and hydrates small or highly charged ions too weakly, so without outer waters a reaction that neutralises charge is often too favourable by many powers of ten.", "structures": "The learned potential OrbMol-v2, with a cheap continuum and corrections from DFT, searched the number of bound waters, the donors, the protons' places, the shape and the conformation. The lowest forms were then relaxed in B3LYP-D4 by PySCF, in C-PCM water with SMD's radii, with def2-SVP on H to F, def2-TZVP on heavier atoms (less the main groups' f functions), and diffuse functions on N, chalcogens and halogens. They were ranked by their free energy in ωB97M-V, the main method, less 8 kJ/mol for each bound water, which is our estimate of its gain from outer waters. The lowest was given outer waters, as were any close second and any likely form with one or two more bound waters, which may last only among outer ones. The lowest of those was then taken, by that method and the potential's vibrations, or by DFT's own where those were in doubt. It's used in every method. The model with no outer waters uses the form from which that cluster was begun, which needn't be its own lowest. Except under its clusters, a species is described below as it is with no outer waters.", "outer_waters": "The learned potential searched about 250 arrangements of the outer waters on that form, and B3LYP-D4 relaxed the whole of the likeliest cluster in which the solute keeps its protons and ligands. Its vibrations are from one-sided differences of DFT's forces, less the potential's estimate of their anharmonic error. A solute X has the chemical potential of X(H₂O)₁₂, less that of (H₂O)₁₂ at a twelfth of the liquid's concentration. One minimum so stands for the liquid's many arrangements. Bound waters may come off as it relaxes, which leaves more than 12 outer ones, and those further ones are subtracted at water's own chemical potential. The solute's conformation isn't searched again among the waters, so it may keep an inner hydrogen bond that they would really open. A free ligand, or an ion with only water's ligands, usually has the mean of two or three independent searches. Any CCSD(T) value with outer waters is ωB97M-V's, plus what CCSD(T) changes in the reaction without them, in which each proton is for this counted as H₃O⁺ less H₂O. There is none if a species has another form among the waters.", "free_energies": "All methods share the terms for nuclear motion: a rigid rotor with B3LYP-D4's unscaled harmonic vibrations, from differences of its forces, with Grimme's free-rotor entropy for modes under about 100 cm⁻¹. Small imaginary wavenumbers, which waters' nearly free turns often give, count as real. The terms include the spin's multiplicity and the symmetry number, which for a complex and its clusters is that of its donors on the nearest ideal polyhedron, halved if it's chiral and its ligand isn't. A linear complex has the whole molecule's, if that is larger. Other forms, conformers and orbital degeneracy aren't counted. Solutes are at 1 mol/L, and water is the pure liquid.", "stand_ins": "So it searched again, with a closed-shell element standing in for the centre, for the outer waters of [V(H₂O)₆]²⁺. DFT relaxed both results with the real element, and the second was taken if it was clearly lower or a new form.", "energies": "Final energies are single points by PySCF, in the def2-TZVPD basis with density fitting, in SMD's continuum of water at 25 °C, with SMD18's radii for Br and I and at least 2 Å for each metal. Elements past Kr have def2's scalar-relativistic core potentials, and there is no other relativity, no spin–orbit coupling and no counterpoise correction. The second continuum is C-PCM, with 1.2 times the van der Waals radii (1.32 Å for H, and at least 2.4 Å for metals) and no surface tensions. The values in a vacuum are on the same structures. There most ions with two or more negative charges don't bind their last electrons, which only the basis holds in. Open shells are unrestricted. Several fillings of the centre's open shell were tried where its levels lie close.", "water": "With outer waters, a water molecule's chemical potential is the step from (H₂O)₁₂ to (H₂O)₁₃, by the means of about 16 searches of each. Without them, it's that of one molecule in the continuum, at 55.34 mol/L.", "protons": "With outer waters, the proton's chemical potential is calculated, as the step from (H₂O)₁₂ to H⁺(H₂O)₁₂. Without them it isn't calculated: its hydration free energy is −1112.5 kJ/mol, which Tissandier and colleagues derived from measurements (as given by Kelly, Cramer and Truhlar, J. Phys. Chem. B 111, 408).", "electrons": "The electron is at the standard hydrogen electrode, with H₂ gas at 1 bar calculated in the same method.", "properties": "Charges, spins and Wiberg's bond orders are of ωB97M-V's orbitals in SMD, in intrinsic atomic orbitals that are built on the free atoms' Hartree–Fock orbitals. The frontier levels are that calculation's too, where the lowest empty one is often a diffuse state, and the dipole is about the centre of mass.", "tests": "Of 464 species that were searched again with twice the starts, 13 came out over 14 kJ/mol lower with outer waters, which is 2.5 powers of ten in a constant, and 13 as much higher. The largest fall was 25 kJ/mol. Of 925 searches of outer waters on ions that had several, 1 ended over 25 kJ/mol above their middle one, or the lower of two. Such a stray is left out, but wouldn't be noticed in a complex with a ligand, which nearly always has only one. In 189 reactions with no outer waters, ωB97M-V/def2-QZVPPD was 2.9 kJ/mol from the main method on average (4.2% of their free energies' mean size). In 189 reactions with no outer waters, ωB97M-V by Psi4 was 0.9 kJ/mol from the main method on average (1.3% of their free energies' mean size).", "runs": "The runs below include those on rival forms, whose warnings needn't apply to the forms that are used."}, "results": [{"model": "with 12 outer waters", "equation": "[V(H₂O)₆]³⁺ + e⁻ ⇌ [V(H₂O)₆]²⁺", "known_error": "Against 76 potentials that were measured, or follow from measured constants, ωB97M-V's values with 12 outer waters were 0.20 V off on average (34% of their mean size), with a mean error of +0.12. The other methods' average misses were: PBE0-D3(BJ) 0.19, r²SCAN-D4 0.31, CCSD(T) 0.08 (on 12). Between like-charged cases that differ only in the ion or the ligand, the 104 changes were off by 35% of their measured mean size, and 96% of the 83 of 0.2 V or more had the right sign. Within one oxidation state, the 46 changes were off by 14% of their measured mean size, and 100% of the 35 of 0.2 V or more had the right sign. The check of ωB97M-V, whose marks were 0.3 V, 50% and 85%, was passed. For the 11 with this case's charges, the mean error was +0.10, with a standard deviation of 0.11. For the 4 with this ion, the mean error was +0.07. For the 47 with only water's ligands, the mean error was +0.14, with a standard deviation of 0.27.", "scatter": "Independent searches of one solute's outer waters scatter by about 6 kJ/mol, which here is a standard deviation of about 0.05 in the value.", "standard potential against the hydrogen electrode, in V": {"ωB97M-V": -0.19, "PBE0-D3(BJ)": -0.19, "r²SCAN-D4": -0.42}, "agreement": "The 3 methods agree in sign, and span 0.23, or 121% of ωB97M-V's value. They share the structures and the model of the water, whose errors aren't in that spread."}, {"model": "with no outer waters", "equation": "[V(H₂O)₆]³⁺ + e⁻ ⇌ [V(H₂O)₆]²⁺", "known_error": "Against 76 potentials that were measured, or follow from measured constants, ωB97M-V's values with no outer waters were 0.47 V off on average (83% of their mean size), with a mean error of +0.43. The other methods' average misses were: PBE0-D3(BJ) 0.36, r²SCAN-D4 0.27, LC-ωPBE-D3(BJ) 0.44, CCSD(T) 0.29 (on 12). Between like-charged cases that differ only in the ion or the ligand, the 104 changes were off by 29% of their measured mean size, and 99% of the 83 of 0.2 V or more had the right sign. Within one oxidation state, the 46 changes were off by 18% of their measured mean size, and 100% of the 35 of 0.2 V or more had the right sign. The check of ωB97M-V, whose marks were 0.3 V, 50% and 85%, was missed. For the 11 with this case's charges, the mean error was +0.71, with a standard deviation of 0.29. For the 4 with this ion, the mean error was +0.40. For the 47 with only water's ligands, the mean error was +0.43, with a standard deviation of 0.37.", "standard potential against the hydrogen electrode, in V": {"ωB97M-V": 0.74, "PBE0-D3(BJ)": 0.57, "r²SCAN-D4": 0.38, "LC-ωPBE-D3(BJ)": 0.66}, "agreement": "The 4 methods agree in sign, and span 0.36, or 49% of ωB97M-V's value. They share the structures and the model of the water, whose errors aren't in that spread.", "in_another_continuum": {"ωB97M-V in C-PCM": 1.37}}], "free_energy's_parts_kJ_per_mol, with H₂ as the reductant": {"ωB97M-V energy in a vacuum": -3.5, "ωB97M-V SMD solvation": 1073.1, "the protons' cited hydration": -1112.5, "B3LYP-D4 nuclear motion, with spin and symmetry": -28.7, "total with no outer waters": -71.7, "ωB97M-V change to the model with outer waters": 89.8, "total with 12 outer waters": 18.1}, "species": [{"species": "[V(H₂O)₆]³⁺", "spin": "triplet", "spins_tried": ["triplet"], "ωB97M-V_⟨S²⟩": 2.004, "coordination_number": 6, "shape": "octahedral", "bonds_to_the_centre": [{"donor": "H₂O", "B3LYP-D4_lengths_Å": [2.014, 2.016, 2.017, 2.018, 2.018, 2.019], "ωB97M-V_bond_orders": [0.4, 0.39, 0.39, 0.39, 0.39, 0.39]}], "ωB97M-V_charges_e": {"V": 1.59, "H₂O, on average": 0.24}, "ωB97M-V_spin_on_the_centre": 1.97, "most_positive_proton": {"on": "O", "ωB97M-V_charge_e": 0.457, "B3LYP-D4_bond_length_Å": 0.973}, "ωB97M-V_levels_eV": {"highest filled": -11.356, "lowest empty": -1.469}, "ωB97M-V_dipole_D": 0.09, "ωB97M-V_SMD_solvation_energy_kJ_per_mol": -1958.1, "B3LYP-D4_zero_point_energy_kJ_per_mol": 390.8, "B3LYP-D4_symmetric_stretch_of_the_bonds_to_the_centre_cm⁻¹": 462, "symmetry_number": 24, "searched": {"relaxations by the learned potential": 396, "constitutions ranked by DFT": 11, "forms that DFT began to relax": 12}, "other_forms": [{"form": "[V(H₂O)₇]³⁺", "spin": "triplet", "shape": "capped octahedral", "donors": {"H₂O": 7}, "free_energy_above_it_with_no_outer_waters_kJ_per_mol": {"ωB97M-V": 31.0, "PBE0-D3(BJ)": 37.1, "r²SCAN-D4": 25.1, "LC-ωPBE-D3(BJ)": 40.8}}], "B3LYP-D4_harmonic_wavenumbers_cm⁻¹": "78 91 97 134 143 145 169 177 185 198 198 206 214 216 222 234 242 260 267 284 299 399 404 462 467 468 479 637 665 670 674 698 704 1572 1575 1582 1585 1587 1590 3709 3710 3712 3713 3715 3723 3795 3795 3795 3796 3796 3797", "B3LYP-D4_atoms_Å": "V 0.000 0.000 0.000; O -1.892 -0.696 -0.106; O 0.782 -1.800 -0.462; O 1.892 0.696 0.107; O -0.008 0.584 -1.931; O -0.780 1.798 0.463; O 0.008 -0.588 1.931; H 0.836 -0.784 2.404; H 0.298 -2.627 -0.292; H 0.626 0.223 -2.575; H -1.340 1.933 1.248; H -2.093 -1.638 0.027; H 2.525 0.350 0.761; H 1.336 -1.932 -1.251; H -0.305 2.628 0.283; H 2.095 1.635 -0.042; H -0.832 0.794 -2.403; H -0.628 -0.230 2.574; H -2.529 -0.340 -0.750", "its_clusters_with_outer_waters": [{"hydrogen_bonds_given_to_the_outer_waters": 12, "hydrogen_bonds_taken_from_them": 0, "ωB97M-V_charge_on_them_e": 1.01, "B3LYP-D4_bonds_to_the_centre_Å": {"H₂O": [1.997, 2.002, 2.017, 2.025, 2.027, 2.049]}, "ωB97M-V_chemical_potential_less_that_with_no_outer_waters_kJ_per_mol": -100.6}, {"hydrogen_bonds_given_to_the_outer_waters": 12, "hydrogen_bonds_taken_from_them": 0, "ωB97M-V_charge_on_them_e": 1.0, "B3LYP-D4_bonds_to_the_centre_Å": {"H₂O": [1.995, 2.015, 2.022, 2.028, 2.03, 2.049]}, "ωB97M-V_chemical_potential_less_that_with_no_outer_waters_kJ_per_mol": -93.8}, {"hydrogen_bonds_given_to_the_outer_waters": 12, "hydrogen_bonds_taken_from_them": 0, "ωB97M-V_charge_on_them_e": 1.02, "B3LYP-D4_bonds_to_the_centre_Å": {"H₂O": [1.991, 2.0, 2.016, 2.017, 2.039, 2.046]}, "ωB97M-V_chemical_potential_less_that_with_no_outer_waters_kJ_per_mol": -111.9}], "the_first_cluster's_B3LYP-D4_atoms_Å": "V 0.000 0.000 0.000; O -1.767 -0.872 -0.357; O 0.974 -1.697 -0.523; O 1.802 0.868 0.328; O 0.095 0.625 -1.916; O -0.946 1.754 0.476; O -0.032 -0.596 1.906; H 0.661 -1.238 2.228; H 0.714 -2.582 -0.161; H 0.665 0.092 -2.523; H -1.761 1.689 1.046; H -2.017 -1.706 0.129; H 2.556 0.309 0.669; H 1.266 -1.757 -1.471; H -0.355 2.450 0.851; H 1.805 1.757 0.758; H -0.751 0.924 -2.369; H -0.893 -0.757 2.383; H -2.589 -0.333 -0.525; O 3.726 -0.846 0.982; H 4.525 -0.527 1.430; H 4.007 -1.068 0.060; O -2.266 -3.059 1.076; H -1.372 -3.483 1.075; H -2.893 -3.732 0.768; O -2.438 -1.070 2.930; H -2.551 -1.327 3.858; H -2.560 -1.889 2.393; O 1.831 -1.187 -2.964; H 1.771 -1.761 -3.766; H 2.776 -1.156 -2.696; O 1.928 -2.291 2.506; H 2.663 -1.872 1.995; H 2.250 -2.396 3.415; O -3.203 1.339 1.842; H -3.566 1.964 2.487; H -3.040 0.493 2.325; O 0.339 -3.864 0.927; H 0.946 -3.508 1.619; H 0.638 -4.766 0.735; O -2.189 1.532 -2.848; H -2.534 1.143 -3.666; H -2.845 1.302 -2.153; O 1.132 3.290 1.363; H 1.227 3.478 2.310; H 1.375 4.115 0.911; O -3.853 0.731 -0.736; H -4.729 0.341 -0.879; H -3.840 1.060 0.194; O 4.339 -1.242 -1.698; H 4.972 -0.556 -1.968; H 4.791 -2.080 -1.891; O 1.647 -2.801 -5.175; H 1.459 -2.315 -5.994; H 0.927 -3.449 -5.107"}, {"species": "[V(H₂O)₆]²⁺", "spin": "quartet", "spins_tried": ["quartet"], "ωB97M-V_⟨S²⟩": 3.753, "coordination_number": 6, "shape": "octahedral", "bonds_to_the_centre": [{"donor": "H₂O", "B3LYP-D4_lengths_Å": [2.154, 2.156, 2.156, 2.156, 2.157, 2.157], "ωB97M-V_bond_orders": [0.25, 0.25, 0.25, 0.25, 0.25, 0.25]}], "ωB97M-V_charges_e": {"V": 1.17, "H₂O, on average": 0.14}, "ωB97M-V_spin_on_the_centre": 2.95, "most_positive_proton": {"on": "O", "ωB97M-V_charge_e": 0.435, "B3LYP-D4_bond_length_Å": 0.971}, "ωB97M-V_levels_eV": {"highest filled": -7.873, "lowest empty": 0.322}, "ωB97M-V_dipole_D": 4.52, "ωB97M-V_SMD_solvation_energy_kJ_per_mol": -885.0, "B3LYP-D4_zero_point_energy_kJ_per_mol": 384.9, "B3LYP-D4_symmetric_stretch_of_the_bonds_to_the_centre_cm⁻¹": 336, "symmetry_number": 24, "searched": {"relaxations by the learned potential": 264, "constitutions ranked by DFT": 4, "forms that DFT began to relax": 4}, "B3LYP-D4_harmonic_wavenumbers_cm⁻¹": "32i 80 104 105 106 111 112 114 132 134 144 146 147 155 164 301 301 336 347 355 360 365 372 378 385 391 396 529 537 545 556 570 572 1576 1579 1581 1582 1585 1586 3752 3753 3753 3754 3754 3755 3824 3825 3825 3825 3826 3827", "B3LYP-D4_atoms_Å": "V 0.000 0.000 0.000; O -0.039 1.340 -1.690; O 0.131 -1.325 1.696; O 2.131 0.304 0.123; O 0.269 -1.653 -1.356; O -2.143 -0.217 -0.075; O -0.259 1.654 1.360; H 2.665 -0.384 0.552; H -0.571 2.148 -1.610; H -2.533 -0.973 0.392; H -0.290 -1.038 2.523; H 1.080 -2.179 -1.266; H -1.098 2.140 1.327; H -0.144 -2.248 1.571; H -0.263 0.966 -2.557; H 2.600 0.526 -0.698; H 0.436 2.332 1.374; H -0.453 -2.298 -1.427; H -2.569 -0.203 -0.947", "its_clusters_with_outer_waters": [{"hydrogen_bonds_given_to_the_outer_waters": 12, "hydrogen_bonds_taken_from_them": 6, "ωB97M-V_charge_on_them_e": 0.51, "B3LYP-D4_bonds_to_the_centre_Å": {"H₂O": [2.163, 2.166, 2.173, 2.183, 2.188, 2.192]}, "ωB97M-V_chemical_potential_less_that_with_no_outer_waters_kJ_per_mol": -18.2}, {"hydrogen_bonds_given_to_the_outer_waters": 12, "hydrogen_bonds_taken_from_them": 4, "ωB97M-V_charge_on_them_e": 0.61, "B3LYP-D4_bonds_to_the_centre_Å": {"H₂O": [2.166, 2.168, 2.171, 2.175, 2.18, 2.183]}, "ωB97M-V_chemical_potential_less_that_with_no_outer_waters_kJ_per_mol": -19.5}, {"hydrogen_bonds_given_to_the_outer_waters": 12, "hydrogen_bonds_taken_from_them": 5, "ωB97M-V_charge_on_them_e": 0.55, "B3LYP-D4_bonds_to_the_centre_Å": {"H₂O": [2.166, 2.176, 2.177, 2.179, 2.18, 2.184]}, "ωB97M-V_chemical_potential_less_that_with_no_outer_waters_kJ_per_mol": -20.4}], "the_first_cluster's_B3LYP-D4_atoms_Å": "V 0.000 0.000 0.000; O -0.088 0.649 -2.087; O 0.161 -0.662 2.053; O 2.060 0.744 0.079; O 0.797 -1.850 -0.794; O -2.070 -0.692 -0.057; O -0.716 1.954 0.626; H 2.576 0.227 0.745; H -0.266 1.622 -2.170; H -2.188 -1.624 0.250; H -0.374 -0.153 2.720; H 1.303 -2.428 -0.162; H -1.566 1.917 1.119; H -0.050 -1.618 2.211; H 0.780 0.471 -2.511; H 2.491 0.581 -0.785; H -0.048 2.436 1.176; H 0.151 -2.434 -1.261; H -2.372 -0.710 -0.999; O -2.286 -0.879 -2.750; H -1.514 -0.272 -2.776; H -2.927 -0.577 -3.436; O 1.526 2.954 1.741; H 1.777 3.845 1.454; H 1.947 2.345 1.098; O -0.691 3.265 -1.810; H -0.833 2.975 -0.879; H -1.566 3.526 -2.135; O -1.407 0.652 3.811; H -2.119 0.898 3.177; H -1.032 1.495 4.109; O 2.891 -0.814 2.137; H 3.410 -0.530 2.905; H 1.942 -0.707 2.383; O 2.448 -0.339 -2.475; H 3.043 -0.669 -3.164; H 2.047 -1.125 -2.044; O -3.097 1.147 1.702; H -2.953 0.426 1.044; H -4.000 1.473 1.572; O -2.238 -3.382 0.427; H -3.095 -3.827 0.506; H -1.921 -3.542 -0.496; O 2.152 -3.309 1.037; H 2.597 -2.553 1.475; H 1.350 -3.462 1.585; O -4.131 -0.136 -4.647; H -3.734 0.114 -5.497; H -4.665 0.634 -4.395; O -1.183 -3.253 -2.066; H -1.044 -3.905 -2.769; H -1.645 -2.479 -2.478; O -0.308 -3.323 2.326; H -1.052 -3.471 1.690; H -0.587 -3.706 3.170"}], "run_times": ["a search by a learned potential (OrbMol-v2, with a cheap continuum), with single points by B3LYP-D4 in C-PCM water in PySCF, 3 runs (3 to 22 atoms): 18 to 165 s each on 8 vCPUs (AMD EPYC).", "relaxation of the likeliest forms by B3LYP-D4 in C-PCM water, in PySCF, 3 runs (19 to 22 atoms): 263 to 1,194 s each on 8 vCPUs (AMD EPYC, Intel Xeon).", "a search by a learned potential (OrbMol-v2, with a cheap continuum), with single points and forces by B3LYP-D4 in C-PCM water in PySCF, 3 runs (19 to 22 atoms): 222 to 253 s each on 8 vCPUs (AMD EPYC).", "relaxation of the likeliest forms by B3LYP-D4 in C-PCM water, in PySCF (3 atoms): 17 s on 4 vCPUs (AMD EPYC).", "vibrations by B3LYP-D4 in C-PCM water, in PySCF, 2 runs (2 to 3 atoms): 5 to 7 s each on 4 vCPUs (AMD EPYC).", "def2-TZVPD single points in PySCF, in four functionals in SMD water, and in ωB97M-V also in C-PCM and a vacuum, 10 runs (2 to 22 atoms): 5 to 757 s each on 4 vCPUs (AMD EPYC, Intel Xeon).", "vibrations by B3LYP-D4 in C-PCM water, in PySCF, 3 runs (19 to 22 atoms): 336 to 498 s each on 16 vCPUs (AMD EPYC, Intel Xeon).", "a search of outer waters by a learned potential (OrbMol-v2, with a cheap continuum), 6 runs (55 atoms): 601 to 1,230 s each on 32 vCPUs (AMD EPYC, Intel Xeon).", "relaxation with outer waters by B3LYP-D4 in C-PCM water, in PySCF, 9 runs (55 atoms): 709 to 1,602 s each on 16 vCPUs (AMD EPYC, Intel Xeon).", "vibrations with outer waters by B3LYP-D4 in C-PCM water, in PySCF, 18 runs (55 atoms): 1,500 to 2,214 s each on 32 vCPUs (AMD EPYC, Intel Xeon).", "def2-TZVPD single points in PySCF, in three functionals in SMD water, 6 runs (55 atoms): 1,370 to 1,705 s each on 16 vCPUs (AMD EPYC, Intel Xeon).", "a search of outer waters by a learned potential (OrbMol-v2, with a cheap continuum), with a closed-shell stand-in for the centre, 3 runs (55 atoms): 1,078 to 1,456 s each on 32 vCPUs (AMD EPYC, Intel Xeon).", "relaxation by B3LYP-D4 in C-PCM water, in PySCF (2 atoms): 17 s on 4 vCPUs (AMD EPYC)."]}